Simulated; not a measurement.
{"formula": "SiSe2", "space_group": "Cmc2_1", "property": "spin–orbit splittings at the band edges", "method": {"name": "r²SCAN with spin–orbit coupling", "program": "dft", "known_error": "In our tests on 11 semiconductors with no atom heavier than tellurium, r²SCAN's split-off energies were typically 5% under the measured ones (in Carrier and Wei, arXiv:cond-mat/0403409), while its gaps are usually too narrow, and its spin splittings have had only one test against measurement (Sakano et al., arXiv:1205.3005)."}, "notes": ["The bands, and so the gap, were made self-consistent with spin–orbit coupling, with no atom moved.", "Coordinates of k are in the reciprocal axes of the conventional cell.", "The remaining notes are on the crystal's structure and ground state.", "The gap in r²SCAN+rVV10 is typically 20 to 30% too narrow, by our tests."], "values": {"r²SCAN_gap_without_the_coupling_eV": 1.32, "r²SCAN_gap_with_the_coupling_eV": 1.33, "valence_top_at": "near k = (0, 0.17, 0)", "conduction_bottom_at": "near k = (0, 0, 0.44)", "valence_spin_splitting_meV": 1, "valence_spin_splitting_coefficient_α_eV_Å": "under 0.05", "conduction_spin_splitting_meV": 0}, "measured": ["Measured on SiSe2 (phase not stated): band gap 2.4 eV."], "structure": {"cell": {"a": 3.558, "b": 14.283, "c": 6.019}, "sites": [["Si", "4a", 0, 0.0758, 0], ["Se", "4a", 0, 0.0744, 0.3807], ["Se", "4a", 0, 0.3329, 0.3872]], "relaxed_in": "r²SCAN+rVV10", "starting_structure": "a calculated one from the Alexandria database"}, "ground_state": {"method": "r²SCAN+rVV10", "program": "dft", "energy_above_hull_meV_per_atom": 50, "magnetic_order": "none"}, "notes_on_the_results": {"notes": ["Without the coupling, neither edge is a threefold level that lies clear of the other bands, so no split-off energy is given.", "Spins at the valence edge: the band's two branches lie 1.1 meV apart. The edge lies 0.073 Å⁻¹ from Γ, where time reversal makes them meet, and under 1 meV higher than the band there. Near Γ they have no splitting that is linear in k, or one with a coefficient under 0.05 eV Å. The fit gives about 0.019, which is too small to be resolved here.", "Spins at the conduction edge: the band's two branches lie within 1 meV of each other. The edge lies 0.065 Å⁻¹ from the zone-boundary point k = (0, 0, 0.5), where time reversal makes them meet, and 34 meV lower than the band there. That is more than the splitting, so the edge has been moved by something else, and no linear coefficient describes it.", "The remaining notes are on the crystal's structure and ground state.", "The crystal's relaxation began in space group Cm with 6 atoms in the primitive cell, and ended within 0.03 Å of the higher symmetry of space group Cmc2_1.", "The crystal lies 50 meV per atom above another structure of this formula, one built by analogy with a form of SiS₂, in space group P2_1/c.", "Another structure of this formula, a measured one (COD 2107125) in space group Ibam, whose strongest bonds, judged by their lengths, form chains, lies 35 meV per atom below the crystal."]}, "run_times": {"this_property": ["r²SCAN single point, 2 runs (6 atoms): 7 s (60 k-points) and 14 s (270 k-points) on 4 vCPUs (AMD EPYC).", "r²SCAN single point with band energies, 3 runs (6 atoms, 60 k-points): from 9 s (bands at 10 k-points) to 15 s (bands at 133 k-points) on 4 vCPUs (AMD EPYC), summing to 37 s.", "r²SCAN+SOC single point with band energies (6 atoms, 60 k-points, with a search for the band edges over many further k-points): 16 s on 16 vCPUs (AMD EPYC).", "Together these used 8.1 vCPU-minutes."]}}